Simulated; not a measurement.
{"formula": "CaNiSi2O6", "space_group": "C2/c", "property": "phonon spectrum", "method": {"name": "harmonic phonons by finite displacements in r²SCAN+U", "program": "The DFT code for the forces and phonopy 4.13 for the interpolation, with our own scripts for the force constants and sums", "known_error": "In our tests of r²SCAN on magnetic insulators, mostly with a U, the highest optical frequency at Γ, without any longitudinal shift, was typically 1% from the measured one and at worst 35% (17 crystals), and the entropy, which lacks the spins' part, up to 22% too low (4)."}, "notes": ["The force constants are from frozen waves at 6 distinct wavevectors, on a superlattice that is at least 10 Å across.", "The LO–TO splitting is from Born charges and ε∞ found by perturbation theory with PBEsol+U, on the crystal as relaxed in PBEsol+U, with a U of 6.2 eV on Ni, so the longitudinal modes and the highest frequency are less sure than the rest.", "The optical frequencies at Γ are without the shift of the longitudinal modes.", "The sums over the modes are given whether or not the crystal survives to each temperature, and leave out anharmonicity, thermal expansion and the spins' part.", "An instability between the calculated wavevectors could be missed, as could a weak one to a uniform strain.", "The Debye temperature is that of a Debye spectrum with the same mean frequency, and can lie far from the usual one, which rests on the sound waves.", "The dispersion's lines are in the reciprocal axes of the conventional cell, and run from Γ up to the wave that doubles the primitive cell. A point with * is interpolated, which is least sure for the lowest branches, and can make a real mode imaginary. At ζ = 0 the longitudinal modes have their shift for that direction.", "Wavevectors q are in the reciprocal axes of the conventional cell.", "The remaining notes are on the crystal's structure and ground state.", "In our tests on oxides of divalent Mn or Ni, the gap in r²SCAN with a U was mostly too narrow, by up to 1.8 eV.", "r²SCAN+U can choose the wrong magnetic order, or give one to a crystal that really has none."], "values": {"has_imaginary_modes": false, "highest_frequency_cm-1": 1143, "optical_frequencies_at_gamma_cm-1": [112, 125, 136, 161, 163, 173, 175, 189, 197, 199, 221, 237, 240, 243, 257, 276, 282, 286, 299, 306, 313, 319, 330, 353, 354, 356, 366, 384, 388, 411, 416, 438, 444, 460, 495, 497, 501, 508, 514, 521, 547, 625, 664, 681, 714, 873, 875, 899, 903, 951, 970, 980, 1010, 1023, 1028, 1037, 1047], "highest_longitudinal_frequency_at_gamma_cm-1": 1117, "frequencies_at_zone_boundary_cm-1": {"q = (1/2, 1/2, 0)": [82, 94, 107, 112, 139, 150, 151, 164, 164, 178, 185, 198, 209, 225, 234, 235, 252, 258, 271, 276, 288, 298, 305, 311, 323, 345, 346, 350, 364, 370, 379, 394, 410, 412, 439, 456, 470, 476, 501, 502, 510, 526, 537, 547, 634, 664, 693, 708, 873, 875, 905, 907, 970, 978, 981, 1005, 1022, 1026, 1044, 1127], "q = (1/2, 1/2, 1/2)": [97, 118, 135, 137, 158, 159, 164, 180, 181, 197, 202, 210, 225, 227, 234, 245, 260, 265, 275, 285, 294, 306, 309, 316, 327, 330, 336, 340, 366, 367, 377, 381, 422, 424, 426, 433, 454, 466, 469, 476, 543, 545, 549, 559, 647, 650, 674, 679, 906, 915, 927, 935, 964, 964, 982, 985, 1025, 1029, 1047, 1069], "q = (1, 0, 0)": [102, 114, 125, 129, 137, 145, 145, 176, 177, 189, 196, 199, 206, 222, 237, 241, 241, 251, 271, 278, 284, 287, 302, 319, 331, 341, 344, 360, 361, 375, 377, 387, 395, 422, 438, 446, 461, 482, 497, 508, 510, 513, 518, 568, 641, 668, 698, 699, 873, 875, 908, 915, 953, 968, 991, 1009, 1014, 1019, 1043, 1143], "q = (0, 0, 1/2)": [102, 102, 121, 121, 142, 142, 153, 153, 201, 201, 206, 206, 225, 225, 238, 238, 272, 272, 280, 280, 307, 307, 316, 316, 326, 326, 335, 335, 361, 361, 391, 391, 413, 413, 431, 431, 446, 446, 494, 494, 536, 536, 569, 569, 653, 653, 672, 672, 911, 911, 941, 941, 953, 953, 990, 990, 1030, 1030, 1048, 1048], "q = (1, 0, 1/2)": [139, 139, 146, 146, 168, 168, 178, 178, 183, 183, 197, 197, 221, 221, 240, 240, 271, 271, 282, 282, 292, 292, 314, 314, 327, 327, 335, 335, 352, 352, 395, 395, 424, 424, 434, 434, 447, 447, 479, 479, 543, 543, 555, 555, 632, 632, 686, 686, 912, 912, 924, 924, 962, 962, 989, 989, 1019, 1019, 1070, 1070]}, "dispersion_cm-1": {"(ζ, 0, 0)": {"ζ = 0": [0, 0, 0, 112, 136, 142, 161, 164, 173, 175, 189, 197, 199, 221, 237, 240, 243, 263, 282, 286, 286, 299, 313, 319, 330, 343, 353, 354, 367, 381, 384, 388, 411, 416, 438, 447, 460, 495, 497, 501, 508, 514, 521, 547, 640, 664, 681, 714, 873, 875, 899, 903, 970, 980, 988, 1010, 1023, 1028, 1047, 1116], "ζ = 1/2*": [71, 77, 124, 128, 129, 142, 144, 161, 173, 184, 194, 195, 208, 213, 226, 243, 248, 264, 269, 275, 287, 299, 303, 321, 336, 346, 348, 357, 369, 377, 383, 391, 399, 418, 429, 451, 464, 487, 500, 502, 503, 516, 522, 558, 644, 662, 687, 710, 874, 875, 904, 907, 969, 977, 984, 1004, 1020, 1020, 1048, 1131], "ζ = 1": [102, 114, 125, 129, 137, 145, 145, 176, 177, 189, 196, 199, 206, 222, 237, 241, 241, 251, 271, 278, 284, 287, 302, 319, 331, 341, 344, 360, 361, 375, 377, 387, 395, 422, 438, 446, 461, 482, 497, 508, 510, 513, 518, 568, 641, 668, 698, 699, 873, 875, 908, 915, 953, 968, 991, 1009, 1014, 1019, 1043, 1143]}, "(0, ζ, 0)": {"ζ = 0": [0, 0, 0, 112, 125, 136, 161, 163, 173, 175, 193, 197, 199, 237, 240, 243, 246, 257, 276, 282, 295, 299, 306, 315, 319, 330, 353, 354, 356, 369, 384, 388, 411, 420, 438, 444, 476, 495, 501, 508, 514, 521, 547, 552, 625, 664, 686, 714, 873, 875, 899, 914, 951, 980, 990, 1010, 1023, 1028, 1037, 1116], "ζ = 1/2*": [72, 85, 121, 124, 131, 143, 148, 157, 163, 168, 187, 198, 208, 221, 244, 245, 254, 265, 265, 272, 296, 297, 304, 309, 330, 336, 341, 348, 355, 371, 380, 393, 402, 423, 438, 462, 464, 477, 501, 509, 510, 523, 527, 561, 633, 668, 693, 707, 873, 875, 904, 915, 951, 976, 988, 1012, 1023, 1028, 1034, 1129], "ζ = 1": [102, 114, 125, 129, 137, 145, 145, 176, 177, 189, 196, 199, 206, 222, 237, 241, 241, 251, 271, 278, 284, 287, 302, 319, 331, 341, 344, 360, 361, 375, 377, 387, 395, 422, 438, 446, 461, 482, 497, 508, 510, 513, 518, 568, 641, 668, 698, 699, 873, 875, 908, 915, 953, 968, 991, 1009, 1014, 1019, 1043, 1143]}, "(0, 0, ζ)": {"ζ = 0": [0, 0, 0, 112, 126, 136, 161, 164, 173, 175, 189, 197, 199, 221, 237, 240, 243, 258, 276, 282, 286, 299, 313, 317, 319, 330, 353, 354, 366, 367, 384, 388, 411, 416, 438, 460, 492, 497, 501, 508, 514, 521, 547, 563, 625, 664, 681, 714, 875, 899, 903, 944, 963, 970, 980, 1010, 1023, 1028, 1047, 1064], "ζ = 1/4*": [64, 68, 115, 120, 127, 155, 170, 171, 175, 193, 198, 205, 210, 211, 224, 245, 253, 256, 277, 279, 295, 301, 307, 313, 323, 324, 343, 357, 367, 368, 378, 396, 411, 418, 423, 456, 460, 484, 501, 507, 522, 534, 536, 572, 628, 661, 678, 702, 891, 906, 918, 945, 958, 971, 975, 1003, 1023, 1033, 1042, 1060], "ζ = 1/2": [102, 102, 121, 121, 142, 142, 153, 153, 201, 201, 206, 206, 225, 225, 238, 238, 272, 272, 280, 280, 307, 307, 316, 316, 326, 326, 335, 335, 361, 361, 391, 391, 413, 413, 431, 431, 446, 446, 494, 494, 536, 536, 569, 569, 653, 653, 672, 672, 911, 911, 941, 941, 953, 953, 990, 990, 1030, 1030, 1048, 1048]}}, "density_of_states": {"bin_width_cm-1": 100, "percent_of_modes": [2, 16, 19, 16, 12, 8, 6, 1, 2, 11, 7, 1]}, "mean_frequency_cm-1": 468, "mean_frequency_by_element_cm-1": {"Ca": 215, "Ni": 225, "Si": 586, "O": 511}, "debye_temperature_of_the_mean_frequency_K": 897, "widest_gap_cm-1": 159, "branch_groups": [{"branches": 44, "range_cm-1": [0, 577], "kinetic_energy_percent": {"O": 58, "Si": 14, "Ca": 14, "Ni": 14}}, {"branches": 4, "range_cm-1": [618, 714], "kinetic_energy_percent": {"Si": 52, "O": 47}}, {"branches": 12, "range_cm-1": [873, 1143], "kinetic_energy_percent": {"O": 70, "Si": 30}}], "zero_point_energy_meV_per_atom": 87.0, "vibrational_free_energy_meV_per_atom": {"50 K": 87, "100 K": 86, "200 K": 80, "298 K": 67, "600 K": -3, "1000 K": -149}, "vibrational_entropy_J_per_K_mol_atoms": {"50 K": 0.5, "100 K": 2.9, "200 K": 9.3, "298 K": 15.2, "600 K": 28.9, "1000 K": 40.6}, "isochoric_heat_capacity_J_per_K_mol_atoms": {"50 K": 1.5, "100 K": 5.9, "200 K": 12.7, "298 K": 16.7, "600 K": 21.9, "1000 K": 23.7}, "isochoric_specific_heat_at_298_K_J_per_g_K": 0.667, "mean_on_site_force_constant_N_per_m": {"Ca": 132, "Ni": 202, "Si": 729, "O": 322}, "rms_displacement_along_one_axis_at_298_K_Å": {"Ca": 0.084, "Ni": 0.066, "Si": 0.061, "O": 0.078}, "rms_displacement_along_one_axis_at_0_K_Å": {"Ca": 0.048, "Ni": 0.039, "Si": 0.04, "O": 0.054}, "rms_displacement_by_axis_at_298_K_Å": {"Ca": {"a": 0.099, "b": 0.075, "c": 0.083}, "Ni": {"a": 0.067, "b": 0.067, "c": 0.064}, "Si": {"a": 0.059, "b": 0.064, "c": 0.06}, "O": {"a": 0.078, "b": 0.081, "c": 0.076}}}, "structure": {"cell": {"a": 9.762, "b": 8.891, "c": 5.24, "beta": 105.93}, "sites": [["Ca", "4e", 0, 0.2023, 0.25], ["Ni", "4e", 0, 0.5908, 0.25], ["Si", "8f", 0.2128, 0.0931, 0.7718], ["O", "8f", 0.1161, 0.413, 0.1431], ["O", "8f", 0.1395, 0.2511, 0.6799], ["O", "8f", 0.1485, 0.0186, 0.0064]], "relaxed_in": "r²SCAN+U (U = 2.4 eV on Ni)", "starting_structure": "a measured one from the Crystallography Open Database"}, "ground_state": {"method": "r²SCAN+U", "program": "dft", "energy_above_hull_meV_per_atom": 0, "magnetic_order": "antiferromagnetic"}, "notes_on_the_results": {"notes": ["The zone's boundary is listed only where a wave doubles the cell. The softest mode there has 30% of its kinetic energy on Ca, 27% on O, 26% on Ni and 18% on Si. Ca moves furthest.", "The forces are those of its calculated antiferromagnetic order at 0 K."]}, "run_times": {"this_property": ["r²SCAN+U single point, 139 runs (spin-polarised): from 17 s (40 atoms, 32 k-points) to 1.7 min (80 atoms, 16 k-points) on 16 vCPUs, summing to 94 min.", "PBEsol+U single point, 2 runs (40 atoms, spin-polarised): 25 s (24 k-points) and 4.5 min (84 k-points) on 4 vCPUs.", "PBEsol+U relaxation (40 atoms, 24 k-points, spin-polarised, 6 steps): 31 s on 4 vCPUs (AMD EPYC 9R45).", "PBEsol+U single point with band energies, 3 runs (40 atoms, 84 k-points, spin-polarised): from 43 s (bands at 10 k-points) to 95 s (bands at 68 k-points) on 4 vCPUs (AMD EPYC 9R45), summing to 3.4 min.", "PBEsol+U DFPT permittivity and Born charges with their ground state (40 atoms, 24 k-points, 48-point k-mesh for the field's response in a reduced basis, spin-polarised): 6.7 min on 16 vCPUs (Intel Xeon).", "phonopy, phonon spectrum and thermal properties from given force constants (20 atoms): 6 s on 4 vCPUs (AMD EPYC).", "phonopy, phonon density of states from given force constants (20 atoms): 4 s on 4 vCPUs (AMD EPYC).", "phonopy, phonon dispersion from given force constants (20 atoms): 2 s on 4 vCPUs (AMD EPYC).", "Together these used 27 vCPU-hours."]}}